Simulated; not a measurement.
{"film": "amorphous In–Ga–Zn oxide (In:Ga:Zn = 5:1:3)", "defect": "two H in an oxygen vacancy", "series": "Pairs of H in oxygen vacancies in amorphous In–Ga–Zn oxide (In:Ga:Zn = 5:1:3), from site to site", "method": "Plane-wave PAW DFT in our DFT code, at the one k-point (¼, ¼, ¼) and at the film's own fixed lattice. r²SCAN found the structures, with the middle of a smooth cutoff at 330 eV in the searches and then at 540 eV. HSE06, DD-PBE0 and HISS are single points at those structures, at 510 eV. DD-PBE0 has 1/ε∞ = 0.255 of exact exchange, by the film's calculated ε∞, and HISS is a double range-separated hybrid. An even number of electrons was relaxed without spin, and then tested for a lower magnetic state in r²SCAN, but in the hybrids only at saddles with a narrow gap. \"HSE06, relaxed\" is no single point, but has each structure converged again in HSE06. At each charge DFT relaxed starting structures about the site, and for a full shell that stayed there a learned potential proposed more. The lowest form at the site was taken, which needn't be the lowest in the cell. Where hops were searched, it then settled, step by step, into any lower minimum that it reaches with its electrons kept, either over less than 0.2 eV or, if that minimum is no hop away, by a way no higher than its lowest hop. Values are for the settled form unless they say otherwise. At charge 0 only forms with both H on metals were searched, and others may lie lower. At +2, which was searched less widely, the pair is H₂, or one H on metal with a hydroxyl near it. A formation energy has the Fermi level at the conduction edge, counts O from ½O₂ and H from ½H₂ at rest, and has Kumagai and Oba's correction for a charge's images. A level (q/q′) is the Fermi level at which those charges tie. Levels are counted from the same method's conduction edge in the perfect cell, with its atoms at rest, so a negative one is in the gap and a positive one in the band. That edge is at Γ, from a 2×2×2 mesh. Electrons that spread over more than a quarter of the atoms are the band's, and give no value. Atoms' shares and charges, lengths and harmonic wavenumbers are r²SCAN's. A free energy adds the ideal gas and three modes for each atom that comes or goes, and no other change in the film's vibrations or edges. To see whether the glass itself had relaxed, each full shell's form was undone, with any missing O put back in the best of up to 25 holes. A form one hop away wasn't, and may include such a gain. It's the end of one of the lowest few hops, and others may end lower. In, Ga and Zn count as bonded to O within 2.65, 2.35 and 2.5 Å, and to H within 2.45, 2.2 and 2.25. A bond to O is broken or made if it passes that by 0.15 Å on both sides. Coordinates are in Å from the O, the vacant site, the H or the middle of two H.", "film's_making": "The film is modelled by 6 cubic, periodic and stoichiometric cells of 168 atoms, with no surface and no hydrogen of their own. A learned potential cooled each from a melt, at 10 K/ps from 1,900 to 700 K, at no pressure. 2 more of this film's cells were dropped for beginning to crystallise. r²SCAN relaxed the cells to zero pressure, though a cube keeps a shear stress of about 1 GPa, and aged them: it put a vacancy (neutral, and +2) or a proton at each O, or a hydride beside each metal atom, relaxed, undid that and relaxed again, and kept any form that was over 0.04 eV lower with no O–O or metal–metal bond. A wider search can still find lower ones. A sputtered or ALD film isn't made so, and its structure may differ.", "known_errors": "At 34 sites r²SCAN's search was repeated with twice the effort and another seed. Of their 60 forms, 49 kept their energy within 0.05 eV. Seven came out lower, by up to 0.4 eV (about 30% of r²SCAN's gap), and four higher, by up to 0.75. Forms in five compositions were relaxed again in cells eight times as large, in r²SCAN at the lower cutoff and with no new search. Some bare vacancies then gave their electrons to the band, and fell by 0.4 to 1.5 eV (30% of r²SCAN's gap or more), so the small cell can hold forms that a film wouldn't. They were all three neutral ones whose filled level lay within 0.3 eV of the conduction edge, three of 13 from there to 0.7, and seven of nine at +1 within 0.6, but none of 13 deeper forms. With electrons kept at the defect, 39 levels moved by 0.05 eV (root mean square; 4% of that gap), and 81 formation energies by 0.06, but 20 others, in which more than five atoms move over 0.5 Å, by 0.18 (15%). At the same structures, 16 r²SCAN levels differed in VASP by 0.04 eV, and 40 formation energies by 0.07 (root mean squares; 3 and 5% of the gap). From each method's conduction edge, 29 levels lay on average 0.57 eV higher in r²SCAN than in the RPA with G₀W₀'s edge, and 0.40 higher in HSE06 (19 and 14% of G₀W₀'s gap). DD-PBE0's and HISS's differed from the RPA's by 2 and 5% of it (root mean squares), though their gaps are 17% wider.", "lab_check": "We found no measured thermodynamic level or formation energy of this defect in an amorphous film, so those and their trends with composition are unchecked. HSE06's gap of amorphous InGaZnO₄ is 21% under measured ones, and DD-PBE0's and HISS's are 8 to 9% over.", "cell": {"atoms": "In40 Ga8 Zn24 O96", "side_Å": 12.97, "film's_density_g/cm³": 6.31}, "site": "cell 2, site 94 (In3Zn), an O that was chosen at random, apart from its cell's others", "that_O_in_the_perfect_film": {"its_metals_(and_how_many_O_each_has)": "In at 2.07 Å (6 O), Zn at 2.15 Å (5 O), In at 2.23 Å (6 O), In at 2.34 Å (6 O)", "Bader_charge_e": -1.27, "electron's_potential_energy_over_the_mean_at_O_eV": 0.31, "atoms_within_3.5_Å_xyz": "O 0.00 0.00 0.00; In 0.97 -1.82 -0.21; Zn -0.42 -0.35 2.08; In -0.07 1.34 -1.79; In -2.29 -0.45 0.07; O -2.13 1.41 -0.95; O -1.52 -2.33 -0.78; O 0.85 -1.91 2.00; O -2.19 1.00 1.77; O -0.81 -0.33 -2.96; O -2.07 -1.64 1.95; O 0.80 3.15 -0.96"}, "cell's_gap_eV": {"r²SCAN": 1.18, "HSE06": 2.23, "DD-PBE0": 2.97, "HISS": 3.12, "HSE06, relaxed": 2.28}, "calculated_static_permittivity_in_the_correction": 14.3, "charges": [{"charge": "+2", "starting_structures": "31, of which 1 went to another place or bonding", "hydrogen_is": "one H on metal and a hydroxyl", "hydrogen": [{"nearest_O_Å": 2.758, "its_metals": "In at 1.89 Å (5 O), In at 2.16 Å (5 O)", "other_H_Å": 1.789, "Bader_charge_e": -0.47}, {"nearest_O_Å": 0.973, "next_O_Å": 2.54, "between_those_O_Å": 2.89, "nearest_O's_metals": "In at 2.17 Å (6 O), In at 2.24 Å (6 O), In at 2.34 Å (6 O)", "other_H_Å": 1.789, "Bader_charge_e": 0.57}], "from_the_chosen_site_Å": 1.78, "film's_change": {"furthest_move": "Zn by 0.51 Å", "move_over_0.5_Å": "1 Zn", "bonds_broken": "1 In–O"}, "atoms_within_3.5_Å_xyz": "H -0.85 -0.25 0.13; H 0.85 0.25 -0.13; O 1.73 0.60 -0.33; In -0.72 -2.10 0.49; In -1.66 1.16 -1.30; O 1.46 -2.02 0.85; O 0.11 1.33 -2.57; O -0.74 2.85 -0.26; In 2.95 -1.17 -0.58; In 1.26 2.64 -1.38; O -2.33 -0.63 -2.26; O 1.32 0.52 3.00; O -0.80 -2.83 -1.64; In 2.70 1.26 1.58", "H's_wavenumbers_cm⁻¹": [3575, 1243, 916, 778, 732, 600], "formation_energy_eV": {"r²SCAN": 1.12, "HSE06": 1.22, "DD-PBE0": 1.86, "HISS": 2.09, "HSE06, relaxed": 1.29}, "of_which_the_images'_correction_in_r²SCAN_eV": 0.38, "to_add_for_a_free_energy_eV": {"for its H, against 0.05 bar of H₂": {"100 °C": 0.72}, "note": "Those two gases can't be in equilibrium together. In H₂, water sets a far lower potential for O, which wasn't calculated."}}, {"charge": "+1", "starting_structures": "2, of which 2 gave electrons to the conduction band", "no_form": "r²SCAN found none here, and the hybrids weren't tried."}, {"charge": "0", "starting_structures": "39", "hydrogen_is": "two H on metals", "hydrogen": [{"nearest_O_Å": 2.791, "its_metals": "In at 1.79 Å (5 O), In at 2.38 Å (5 O)", "other_H_Å": 3.156, "Bader_charge_e": -0.42}, {"nearest_O_Å": 2.588, "its_metals": "Zn at 1.74 Å (3 O), In at 1.89 Å (5 O)", "other_H_Å": 3.156, "Bader_charge_e": -0.43}], "from_the_chosen_site_Å": 1.49, "film's_change": {"furthest_move": "In by 1.49 Å", "move_over_0.5_Å": "3 In, 3 Zn and 7 O", "bonds_broken": "4 In–O and 4 Zn–O", "bonds_made": "4 In–O and 3 Zn–O"}, "atoms_within_3.5_Å_xyz": "H -0.17 -1.29 -0.89; H 0.17 1.29 0.89; In -1.58 1.30 0.18; O -0.19 1.83 -1.61; O -2.47 -0.27 1.28; In -0.85 0.08 -2.72; O 2.62 -0.32 -1.24; O -2.59 0.01 -1.39; Zn 1.25 2.66 0.84; In 0.15 -3.02 -0.53; O 2.22 -0.64 2.11; Zn -1.43 -1.78 2.15; In 2.07 1.49 -2.24; O -0.50 -0.63 3.36", "H's_wavenumbers_cm⁻¹": [1484, 1367, 900, 722, 641, 517], "formation_energy_eV": {"r²SCAN": 3.39, "HSE06": 3.21, "DD-PBE0": 3.21, "HISS": 3.47, "HSE06, relaxed": 3.21}, "a_lower_form_one_hop_away": {"hop": "H moves among the metals", "barrier_in_r²SCAN_eV": 0.63, "formation_energy_eV": {"r²SCAN": 2.61, "HSE06": 2.41, "DD-PBE0": 2.41, "HISS": 2.56, "HSE06, relaxed": 2.42}}, "to_add_for_a_free_energy_eV": {"note": "Those two gases can't be in equilibrium together. In H₂, water sets a far lower potential for O, which wasn't calculated."}}], "level_(+2/0)_from_the_conduction_edge_eV": {"r²SCAN": 1.13, "HSE06": 0.99, "DD-PBE0": 0.67, "HISS": 0.69, "HSE06, relaxed": 0.96}, "that_level_with_the_lower_forms_one_hop_away_eV": {"r²SCAN": 0.75, "HSE06": 0.59, "DD-PBE0": 0.27, "HISS": 0.23, "HSE06, relaxed": 0.56}, "stable_charge_at_the_conduction_edge,_before_any_hop": {"r²SCAN": "+2", "HSE06": "+2", "DD-PBE0": "+2", "HISS": "+2", "HSE06, relaxed": "+2"}, "those_methods_agree_on_it": true, "notes": ["At charge 0, the film doesn't go back once the defect is undone, but in r²SCAN stays 0.20 eV over where it began."], "note_on_the_runs": "A run of rough relaxations has up to four, with the time of all and the steps of the longest.", "run_times": ["rough r²SCAN relaxations of a search, in our DFT code, 29 runs (168 to 169 atoms): 31 to 903 s each on 8 vCPUs (AMD EPYC).", "relaxations with a learned potential, and not DFT, 2 runs (169 atoms): 6 to 9 s each on one shared H100.", "r²SCAN relaxation and single point, in our DFT code, 4 runs (168 to 169 atoms): 244 to 336 s each on 8 vCPUs (AMD EPYC, Intel Xeon).", "single points in HSE06, DD-PBE0, HISS, with the search for lower states, in our DFT code, 3 runs (168 to 169 atoms): 40 to 52 s each on one H200.", "HSE06 relaxation and single point, in our DFT code, 3 runs (168 to 169 atoms): 22 to 25 s each on one H200.", "r²SCAN force constants by finite differences, in our DFT code, 3 runs (168 to 169 atoms): 277 to 812 s each on 8 vCPUs (AMD EPYC, Intel Xeon).", "the molecule O₂ in each method, in our DFT code (2 atoms): 43 s on one H200.", "the molecule H₂ in each method, in our DFT code (2 atoms): 44 s on one H200.", "single points in r²SCAN, HSE06, DD-PBE0, HISS, with the search for lower states, in our DFT code (168 atoms): 128 s on one H200.", "single points in HSE06, with the search for lower states, in our DFT code (168 atoms): 43 s on one H200."]}